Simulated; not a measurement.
{"title": "On α-AlF₃(01-12) at its fivefold site, SiCl(CH₃)₃ hands one Cl to one Al atom, and leaves with one of the surface's halogen atoms", "sort": "barrier of a ligand exchange", "process": "A model of a step in thermal atomic layer etching. Materials and reagents are varied systematically, so this pair needn't be a known or workable etch.", "equation": "F* + SiCl(CH₃)₃ → Cl* + SiF(CH₃)₃", "notation": "A star marks what is bound to the surface. Each gas is the one written molecule, though some would condense or form dimers, as those of Al and Ga do strongly.", "surface": "α-AlF₃(01-12) at its fivefold site. The reacting atom is one of the top Al atoms, chosen for its low coordination. It starts with 5 F as neighbours, of which no F is terminal. Only paths that hand the ligand to that atom were searched.", "series": [{"series": "On fluorides and fluorinated surfaces, SiCl(CH₃)₃ hands one Cl to a metal atom, and leaves with one of the surface's halogen atoms", "what_changes": "the surface", "here": "α-AlF₃(01-12) at its fivefold site"}, {"series": "On surfaces of AlF₃, SiCl(CH₃)₃ hands one Cl to a metal atom, and leaves with one of the surface's halogen atoms", "what_changes": "the face or the site", "here": "α-AlF₃(01-12) at its fivefold site"}, {"series": "On the fivefold site of the (01-12) face of a trifluoride of corner-sharing octahedra, SiCl(CH₃)₃ hands one Cl to a metal atom, and leaves with one of the surface's halogen atoms", "what_changes": "the compound", "here": "AlF₃"}, {"series": "On α-AlF₃(01-12) at its fivefold site, a reagent hands one Cl to one Al atom, and leaves with one of the surface's halogen atoms", "what_changes": "the reagent", "here": "SiCl(CH₃)₃"}, {"series": "On α-AlF₃(01-12) at its fivefold site, a compound of Si hands one Cl to one Al atom, and leaves with one of the surface's halogen atoms", "what_changes": "the ligands that stay", "here": "SiCl(CH₃)₃"}, {"series": "On α-AlF₃(01-12) at its fivefold site, Si(CH₃)₃L hands one L to one Al atom, and leaves with one of the surface's halogen atoms", "what_changes": "the ligand L", "here": "Cl"}], "method": {"slab": "The slab was cut from the crystal, at r²SCAN+rVV10's lattice, as a stoichiometric and nonpolar one whose ending the learned potential PET-MAD chose. Both its sides were relaxed in r²SCAN+rVV10 before its lowest atoms were held. For this record DFT relaxed all but the 56 held atoms of the slab's 192 (Al₄₈F₁₄₄), in a periodic cell of 13.87 by 13.87 Å at 88° (1.92 nm²) that is 27.5 Å high.", "dft": "Plane-wave PAW DFT, with a cutoff of 570 eV (around which the plane waves fade out), the Γ point alone, Gaussian smearing of 0.02 eV and a dipole correction. Each gas is one molecule in a box, at the same cutoff. Structures were converged on r²SCAN+rVV10's own forces, to 0.03 eV/Å unless a doubt says otherwise, by our optimiser, in which a learned potential only chooses the next point. Each energy is then a single point with a search for lower electronic states, magnetic ones included. The values in HSE06-D3(BJ), rev-vdW-DF2, RPBE and ωB97M-V are such single points on r²SCAN+rVV10's structures, and not those methods' own minima or saddles. RPBE has no dispersion term, so can put a state that dispersion binds, as it does a large adsorbed molecule, far too high.", "search": "Paths were searched with the potential PET-MAD (PET-MAD-S 1.6, learned from r²SCAN without spin), with D3(BJ) added. From 16 choices of reacting atoms it relaxed 263 poses with the bonds half made, tried to climb from 49 of them to saddles, and drove the bonds from 20 other starts, and found 35 paths, repeats included. The choices were of these sorts: Si goes to a terminal F that isn't bonded to that Al atom; Si goes to a bridging F of the same Al atom; Si goes to a bridging F that isn't bonded to that Al atom. 5 of the lowest paths were then tried in DFT. The record gives one that runs downhill from the gas if there is one, and otherwise the lowest, preferring those without side reactions. Each saddle has a negative curvature in DFT, and was followed down on both sides. A lower path, or another reaction altogether, may exist. Any barrier between the gas and the path's start wasn't searched for in DFT. Where a path's products lie above its saddle, it was ranked mostly by their energy in the potential. The potential also searched for deeper bound states, from about 30 starts in which the ligand had already passed.", "zero_point_terms": "They are harmonic, from the vibrations of 13 atoms at and around the reacting bonds, with all the others held. None is given for a value whose free molecule isn't wholly among those atoms.", "warnings": "The optimiser's points go through the program's interface for dynamics, which can warn of a trajectory's energy whenever the search jumps to an unrelated structure. A real change of electronic state at a given structure shows against its single point, and is then listed as a doubt."}, "known_errors": ["This sort missed our check against the temperatures at which chlorosilanes begin to exchange Cl for F on fluoride powders, which tests only an order. Over 14 cases, the path's highest point over the free reagent in r²SCAN+rVV10 put 16 of 22 like pairs (73%) in the measured order, where the mark was 75% and chance gives 50%. No other reagent or sort of surface was tested. Si(CH₃)₄, which doesn't react, lay above SiCl₄ on 5 of the 5 fluorides that have both values, where the mark was 5 of 6. No single step's measured barrier was found.", "A search with twice the effort and another seed led DFT to a highest saddle or a product over 0.1 eV lower in 8 of 28 repeated cases (by up to 1.19 eV), and to another sort of outcome in 3. On bare oxides alone, it found a lower one in 4 of 7. A finer k-mesh changed 14 cases' energies by 0.003 eV on average (0.4% of their mean size), and by at most 0.01.", "Molecules and crystals passed our check of the changes between like cases, against measured or tabulated enthalpies, which include the vibrations that these energies lack. r²SCAN+rVV10's mean errors, with their shares of the enthalpies' mean size, were 0.17 eV (5%) for 19 sublimations of halides, 0.10 eV (9%) for 13 gaseous dimers and adducts, 0.31 eV (33%) for 9 gas reactions that each exchange two to four F for Cl (half of it from InF₃ alone) and 0.33 eV (35%) for 4 reactions that form gaseous acetylacetonates. In the first two groups its values mostly lie above the enthalpies. On r²SCAN+rVV10's structures the four shares were 4, 8, 50 and 52% in HSE06-D3(BJ); 11, 10, 39 and 46% in rev-vdW-DF2; 43, 42, 41 and 53% in RPBE; 4, 5, 35 and 24% in ωB97M-V.", "Energies are electronic ones, extrapolated to no smearing, with no zero-point, thermal or entropy terms and no spin–orbit coupling. They hold for this slab and coverage, and the slab's size wasn't varied for this case."], "reacting_bonds": {"site_and_mechanism": "Si goes to a terminal F that isn't bonded to that Al atom", "bonds_to_form": ["Cl194–Al16", "Si193–F178"], "bonds_to_break": ["Si193–Cl194"]}, "outcome": "One saddle was found on the path. This path's largest rise is from the path's end to the products apart. Off this path, a larger rise is the leaving molecule's desorption (with any later settling of the surface), after the exchange, from the most strongly bound state that a separate search found.", "values": [{"quantity": "barrier", "definition": "The energy of the saddle less that of the adsorbed complex. The path itself starts 0.09 eV above the latter, and no barrier between those two was calculated.", "eV": {"r²SCAN+rVV10": 0.61, "HSE06-D3(BJ)": 0.67, "rev-vdW-DF2": 0.62, "RPBE": 0.82, "ωB97M-V": 0.59}, "agreement": "The slab's 4 methods with dispersion span 0.08 eV, or 13% of r²SCAN+rVV10's value.", "zero_point_term_to_add_eV": {"r²SCAN+rVV10": -0.02}}, {"quantity": "saddle's energy from the gas", "definition": "The energy of the saddle less that of the reactants apart. It's negative where the saddle lies below the gas's level.", "eV": {"r²SCAN+rVV10": -0.54, "HSE06-D3(BJ)": -0.43, "rev-vdW-DF2": -0.35, "RPBE": 0.78, "ωB97M-V": -0.55}, "agreement": "The slab's 4 methods with dispersion agree on the sign, and span 0.20 eV, or 37% of r²SCAN+rVV10's value. RPBE, without dispersion, has the opposite sign to r²SCAN+rVV10."}, {"quantity": "reverse barrier", "definition": "The energy of the saddle less that of the path's end.", "eV": {"r²SCAN+rVV10": 0.66, "HSE06-D3(BJ)": 0.66, "rev-vdW-DF2": 0.57, "RPBE": 0.56, "ωB97M-V": 0.67}, "agreement": "The slab's 4 methods with dispersion span 0.10 eV, or 15% of r²SCAN+rVV10's value.", "zero_point_term_to_add_eV": {"r²SCAN+rVV10": -0.02}}, {"quantity": "largest rise", "definition": "Each method's own largest rise from one state to a later one, between the reactants and the products, among the path's states that it calculated. In r²SCAN+rVV10 it's from the path's end to the products apart.", "eV": {"r²SCAN+rVV10": 1.16, "HSE06-D3(BJ)": 1.04, "rev-vdW-DF2": 0.96, "RPBE": 0.82, "ωB97M-V": 1.14}, "agreement": "The slab's 4 methods with dispersion span 0.20 eV, or 17% of r²SCAN+rVV10's value."}, {"quantity": "adsorption energy", "definition": "The energy of the adsorbed complex less that of the reactants apart. It's negative where the gas binds, before it reacts. Only places near the reacting sites were searched.", "eV": {"r²SCAN+rVV10": -1.15, "HSE06-D3(BJ)": -1.09, "rev-vdW-DF2": -0.98, "RPBE": -0.04, "ωB97M-V": -1.13}, "agreement": "The slab's 4 methods with dispersion agree on the sign, and span 0.17 eV, or 15% of r²SCAN+rVV10's value. RPBE, without dispersion, has the same sign as r²SCAN+rVV10."}, {"quantity": "reaction energy", "definition": "The energy of the products apart less that of the reactants apart. It's negative where the step releases energy. The surface after was relaxed from this path's end, and may not be in its lowest form.", "eV": {"r²SCAN+rVV10": -0.05, "HSE06-D3(BJ)": -0.05, "rev-vdW-DF2": -0.01, "RPBE": 0.07, "ωB97M-V": -0.07}, "agreement": "The slab's 4 methods with dispersion agree on the sign, and span 0.06 eV. RPBE, without dispersion, has the opposite sign to r²SCAN+rVV10."}, {"quantity": "reaction energy before anything leaves", "definition": "The energy of the path's end less that of the reactants apart.", "eV": {"r²SCAN+rVV10": -1.2, "HSE06-D3(BJ)": -1.09, "rev-vdW-DF2": -0.92, "RPBE": 0.23, "ωB97M-V": -1.21}, "agreement": "The slab's 4 methods with dispersion agree on the sign, and span 0.29 eV, or 24% of r²SCAN+rVV10's value. RPBE, without dispersion, has the opposite sign to r²SCAN+rVV10."}, {"quantity": "desorption energy of what leaves", "definition": "The energy of the products apart less that of the path's end. It includes the surface's relaxation afterwards, and no barrier to it was searched for.", "eV": {"r²SCAN+rVV10": 1.16, "HSE06-D3(BJ)": 1.04, "rev-vdW-DF2": 0.91, "RPBE": -0.15, "ωB97M-V": 1.14}, "agreement": "The slab's 4 methods with dispersion agree on the sign, and span 0.25 eV, or 22% of r²SCAN+rVV10's value. RPBE, without dispersion, has the opposite sign to r²SCAN+rVV10."}, {"quantity": "energy of the deepest bound state that a separate search found", "definition": "From the reactants apart. The potential proposed it, and DFT relaxed it. The way into it wasn't calculated. In it the exchange is done, and the molecule that is to leave is still adsorbed. It has the bonds Al18–Cl194 2.15, Al34–F178 1.82, F178–Si193 1.73, Si193–C195 1.84, Si193–C199 1.84 and Si193–C203 1.84 Å.", "eV": {"r²SCAN+rVV10": -1.88, "HSE06-D3(BJ)": -1.78, "rev-vdW-DF2": -1.61, "RPBE": -0.61, "ωB97M-V": -1.88}, "agreement": "The slab's 4 methods with dispersion agree on the sign, and span 0.27 eV, or 14% of r²SCAN+rVV10's value. RPBE, without dispersion, has the same sign as r²SCAN+rVV10."}, {"quantity": "rise from that state", "definition": "The energy of the leaving gas and the surface after the step, less that state's. It is the leaving molecule's desorption (with any later settling of the surface), after the exchange, from the most strongly bound state that a separate search found. It matters only if the molecule reaches that state. The other values count from the path's own states.", "eV": {"r²SCAN+rVV10": 1.83, "HSE06-D3(BJ)": 1.73, "rev-vdW-DF2": 1.6, "RPBE": 0.68, "ωB97M-V": 1.81}, "agreement": "The slab's 4 methods with dispersion span 0.23 eV, or 13% of r²SCAN+rVV10's value."}], "notes": ["Once the gas had left, the ligand moved to another atom, from Al16 to Al18.", "No rate is given, since the barrier or the vibrations that were calculated don't support one."], "states": {"about": "All of these are r²SCAN+rVV10's, unless a key names another method. An atom's number is its place in the cell, and a bonded neighbour is any atom within about 1.3 times the sum of the covalent radii, which at a saddle can be a mere contact. Energies count from the surface before the step, with any arriving gas far away. An imaginary wavenumber is from DFT's curvature along a direction that the optimiser's model gave, so its size is a lower limit. A slab's gap and edges are those of the whole thin slab at its k-points, surface states and underside included, so they aren't the material's own. Where a molecule has no bound empty level, its LUMO is a state of its box. The dipole is the whole cell's, and is positive where its positive end is on top.", "in_order": [{"state": "the surface before the step", "is": "a minimum", "bonded_neighbours_Å": {"Al16": "F102 1.73, F103 1.75, F101 1.76, F100 1.76, F104 1.76", "F178": "Al18 1.66"}, "bader_charges_e": {"Al16": 2.66, "F178": -0.87}, "gap_eV": {"r²SCAN+rVV10": 6.76, "HSE06-D3(BJ)": 8.19}, "band_edges_from_the_vacuum_eV": {"r²SCAN+rVV10": {"highest_filled": -10.18, "lowest_empty": -3.42}, "HSE06-D3(BJ)": {"highest_filled": -11.36, "lowest_empty": -3.17}}, "dipole_e_Å": 0.0}, {"state": "the arriving gas", "is": "a molecule of SiC₃H₉Cl", "lengths_Å": {"Si193–Cl194": 2.08}, "bonded_neighbours_Å": {"Si193": "C199 1.86, C195 1.86, C203 1.86, Cl194 2.08", "Cl194": "Si193 2.08"}, "bader_charges_e": {"Si193": 2.96, "Cl194": -0.81}, "homo_lumo_gap_eV": {"r²SCAN+rVV10": 7.08, "HSE06-D3(BJ)": 7.34}}, {"state": "the adsorbed complex", "is": "a minimum off the path, the lowest that was found with the gas whole, which may lie at another site", "energy_eV": -1.15, "lengths_Å": {"Si193–Cl194": 2.18, "Cl194–Al16": 2.38, "Cl194–F100": 2.92}, "bonded_neighbours_Å": {"Al16": "F101 1.78, F103 1.79, F104 1.80, F100 1.80, F102 1.81, Cl194 2.38", "F100": "Al16 1.80, Al45 1.82", "Si193": "C195 1.84, C203 1.84, C199 1.85, Cl194 2.18", "Cl194": "Si193 2.18, Al16 2.38"}, "bader_charges_e": {"Al16": 2.64, "F100": -0.89, "Si193": 2.92, "Cl194": -0.79, "sum over the atoms from the gas": 0.08}, "gap_eV": {"r²SCAN+rVV10": 5.61, "HSE06-D3(BJ)": 6.5}, "dipole_e_Å": 1.04}, {"state": "the path's start", "is": "a minimum", "energy_eV": -1.06, "lengths_Å": {"Cl194–Al16": 2.39, "Si193–F178": 3.28, "Si193–Cl194": 2.19}}, {"state": "the saddle", "is": "a saddle", "energy_eV": -0.54, "lengths_Å": {"Cl194–Al16": 2.27, "Si193–F178": 2.01, "Si193–Cl194": 2.58}, "angles_deg": {"Si193–Cl194–Al16": 118, "Cl194–Si193–F178": 73}, "imaginary_wavenumber_per_cm": 109, "bonded_neighbours_Å": {"Al16": "F101 1.79, F103 1.80, F100 1.80, F104 1.83, F102 1.85, Cl194 2.27", "F178": "Al18 1.73, Si193 2.01", "Si193": "C203 1.85, C195 1.86, C199 1.87, F178 2.01, Cl194 2.58", "Cl194": "Al16 2.27, Si193 2.58"}, "bader_charges_e": {"Al16": 2.64, "F178": -0.9, "Si193": 2.9, "Cl194": -0.75}, "gap_eV": {"r²SCAN+rVV10": 5.16, "HSE06-D3(BJ)": 6.03}, "dipole_e_Å": 0.92}, {"state": "the path's end", "is": "a minimum", "energy_eV": -1.2, "lengths_Å": {"Cl194–Al16": 2.17, "Si193–F178": 1.73, "Si193–Cl194": 3.95}, "bonded_neighbours_Å": {"Al16": "F101 1.80, F103 1.80, F100 1.82, F104 1.87, F102 1.90, Cl194 2.17", "F178": "Si193 1.73, Al18 1.83", "Si193": "F178 1.73, C195 1.83, C203 1.85, C199 1.85", "Cl194": "Al16 2.17"}, "bader_charges_e": {"Al16": 2.63, "F178": -0.91, "Si193": 3.02, "Cl194": -0.81}, "gap_eV": {"r²SCAN+rVV10": 4.7, "HSE06-D3(BJ)": 5.62}, "dipole_e_Å": 1.07}, {"state": "the surface after the step", "is": "a minimum", "lengths_Å": {"Cl194–Al16": 3.83}, "bonded_neighbours_Å": {"Al16": "F102 1.73, F103 1.75, F100 1.76, F101 1.76, F104 1.77", "Cl194": "Al18 2.14"}, "bader_charges_e": {"Al16": 2.66, "Cl194": -0.81}, "gap_eV": {"r²SCAN+rVV10": 5.26, "HSE06-D3(BJ)": 6.19}, "band_edges_from_the_vacuum_eV": {"r²SCAN+rVV10": {"highest_filled": -8.7, "lowest_empty": -3.43}, "HSE06-D3(BJ)": {"highest_filled": -9.37, "lowest_empty": -3.18}}, "dipole_e_Å": -0.01, "other_bonds_since_the_reactants": "Al18–Cl194 formed"}, {"state": "the leaving gas", "is": "a molecule of SiC₃H₉F", "lengths_Å": {"Si193–F178": 1.61}, "bonded_neighbours_Å": {"F178": "Si193 1.61", "Si193": "F178 1.61, C203 1.86, C195 1.86, C199 1.86"}, "bader_charges_e": {"F178": -0.88, "Si193": 3.06}, "homo_lumo_gap_eV": {"r²SCAN+rVV10": 7.31, "HSE06-D3(BJ)": 7.63}}]}, "structures": {"about": "Positions in Å of the reacting groups and the atoms that hold them, with the vacuum along +z. The minima and saddles are r²SCAN+rVV10's. The slab is periodic in its plane, so two bonded atoms may be printed a cell apart.", "the path's start": "Al16 10.95 3.83 14.73; Al18 10.84 0.37 14.91; F100 12.70 4.09 14.43; F101 10.74 5.57 15.04; F102 10.57 4.11 12.98; F103 9.23 3.54 15.09; F104 11.19 2.08 14.42; F178 10.58 0.67 16.54; Si193 10.31 3.06 18.78; Cl194 11.52 3.58 17.03; C195 10.13 4.71 19.59; H196 9.58 5.40 18.94; H197 9.57 4.61 20.52; H198 11.10 5.16 19.81; C199 8.69 2.30 18.32; H200 8.06 2.99 17.77; H201 8.84 1.38 17.76; H202 8.18 2.06 19.26; C203 11.46 1.89 19.63; H204 11.58 0.99 19.04; H205 12.44 2.34 19.79; H206 11.05 1.61 20.61", "the saddle": "Al16 10.98 3.81 14.77; Al18 10.85 0.37 14.82; F100 12.71 4.09 14.40; F101 10.75 5.56 15.07; F102 10.60 4.12 12.99; F103 9.22 3.50 15.01; F104 11.20 2.05 14.33; F178 10.62 0.75 16.49; Si193 9.86 1.63 18.14; Cl194 11.37 3.36 16.96; C195 9.21 3.15 19.00; H196 8.62 3.77 18.34; H197 8.55 2.79 19.80; H198 10.01 3.75 19.44; C199 8.29 0.69 17.72; H200 7.58 1.36 17.22; H201 8.43 -0.24 17.17; H202 7.81 0.43 18.67; C203 11.12 0.75 19.16; H204 11.31 -0.27 18.81; H205 12.06 1.29 19.17; H206 10.75 0.70 20.19", "the path's end": "Al16 10.98 3.83 14.86; Al18 10.86 0.34 14.80; F100 12.72 4.10 14.39; F101 10.72 5.60 15.03; F102 10.62 4.08 13.02; F103 9.22 3.50 14.99; F104 11.19 2.02 14.43; F178 10.63 0.53 16.60; Si193 9.82 0.00 18.03; Cl194 11.35 3.49 16.97; C195 10.47 1.09 19.35; H196 10.19 2.13 19.20; H197 10.09 0.76 20.32; H198 11.56 1.04 19.40; C199 8.04 0.30 17.59; H200 7.88 1.32 17.25; H201 7.69 -0.47 16.88; H202 7.40 0.15 18.46; C203 10.28 -1.78 18.17; H204 9.65 -2.41 17.54; H205 11.33 -1.94 17.92; H206 10.13 -2.11 19.20", "the deeper bound state": "Al16 10.92 3.88 14.53; Al18 10.81 0.41 14.90; Al34 4.05 3.83 14.69; F100 12.66 4.09 14.47; F101 10.79 5.53 15.13; F102 10.53 4.21 12.87; F103 9.29 3.56 15.09; F104 11.20 2.14 14.38; F178 4.48 3.51 16.43; Si193 4.46 3.52 18.16; Cl194 10.43 0.95 16.95; C195 2.72 3.11 18.58; H196 2.48 2.09 18.25; H197 2.58 3.15 19.66; H198 2.01 3.80 18.12; C199 5.71 2.23 18.59; H200 5.38 1.25 18.23; H201 6.68 2.48 18.16; H202 5.83 2.17 19.67; C203 4.96 5.25 18.57; H204 5.98 5.44 18.25; H205 4.30 5.98 18.10; H206 4.90 5.40 19.65"}, "run_times": ["search for a molecule's low forms with the learned potential OrbMol-v2, 2 runs (14 atoms): 22 to 32 s each on 8 vCPUs (AMD EPYC).", "search for the step's paths with the learned potential PET-MAD and D3(BJ) (206 atoms): 12,755 s on 16 vCPUs (AMD EPYC).", "r²SCAN+rVV10 relaxation, with the learned potential PET-MAD choosing the steps, 13 runs (192 to 206 atoms): 61 to 818 s each on 16 vCPUs (AMD EPYC, Intel Xeon).", "r²SCAN+rVV10 single point, with a search for lower electronic states, 16 runs (192 to 206 atoms): 75 to 667 s each on 16 vCPUs (AMD EPYC, AMD EPYC 9755, Intel Xeon, Intel Xeon 6975P-C).", "r²SCAN+rVV10 relaxation of a molecule in the DFT code, with the learned potential PET-MAD choosing the steps, 3 runs (14 atoms): 24 to 39 s each on 8 vCPUs (AMD EPYC, Intel Xeon).", "r²SCAN+rVV10 single point of a molecule in the DFT code, with a search for lower electronic states, 5 runs (14 atoms): 28 to 63 s each on 8 vCPUs (AMD EPYC, Intel Xeon).", "r²SCAN+rVV10 search for saddles and their ends in the DFT code, with the learned potential PET-MAD choosing the steps (206 atoms): 2,199 s on 16 vCPUs (AMD EPYC).", "rev-vdW-DF2 single point of a molecule in the DFT code, with a search for lower electronic states, 4 runs (14 atoms): 30 to 68 s each on 8 vCPUs (AMD EPYC, Intel Xeon).", "RPBE single point of a molecule in the DFT code, with a search for lower electronic states, 4 runs (14 atoms): 9 to 30 s each on 8 vCPUs (AMD EPYC, AMD EPYC 9755).", "HSE06-D3(BJ) single point of a molecule in the DFT code, with a search for lower electronic states, 4 runs (14 atoms): 36 to 60 s each on 8 vCPUs (AMD EPYC, AMD EPYC 9755).", "ωB97M-V single point of a molecule in the DFT code, with a search for lower electronic states, 2 runs (14 atoms): 158 to 197 s each on 8 vCPUs (AMD EPYC, Intel Xeon).", "rev-vdW-DF2 single point, with a search for lower electronic states, 4 runs (192 to 206 atoms): 48 to 92 s each on 16 vCPUs (AMD EPYC).", "RPBE single point, with a search for lower electronic states, 4 runs (192 to 206 atoms): 39 to 132 s each on 16 vCPUs (AMD EPYC, Intel Xeon).", "HSE06-D3(BJ) single point, with a search for lower electronic states, 2 runs (192 to 206 atoms): 21 to 23 s each on one H100.", "ωB97M-V single point, with a search for lower electronic states, 3 runs (192 atoms): 36 to 45 s each on one H200.", "rev-vdW-DF2 single points on 4 structures in the DFT code, with a search for lower electronic states (206 atoms): 581 s on 16 vCPUs (AMD EPYC 9755).", "RPBE single points on 4 structures in the DFT code, with a search for lower electronic states (206 atoms): 391 s on 16 vCPUs (AMD EPYC 9755).", "HSE06-D3(BJ) single points on 4 structures in the DFT code, with a search for lower electronic states (206 atoms): 77 s on one H100.", "ωB97M-V single points on 4 structures in the DFT code, with a search for lower electronic states (206 atoms): 181 s on one H100.", "r²SCAN+rVV10 force constants by finite differences in the DFT code, 5 runs (192 to 206 atoms): 507 to 2,248 s each on 16 vCPUs (AMD EPYC, Intel Xeon, Intel Xeon 6975P-C).", "r²SCAN+rVV10 force constants by finite differences in the DFT code, 2 runs (14 atoms): 211 to 358 s each on 8 vCPUs (AMD EPYC, Intel Xeon).", "search for bound states with the learned potential PET-MAD and D3(BJ) (206 atoms): 710 s on 16 vCPUs (AMD EPYC).", "ωB97M-V single point, with a search for lower electronic states (206 atoms): 47 s on one H100.", "HSE06-D3(BJ) single point, with a search for lower electronic states, 2 runs (192 atoms): 16 to 17 s each on one H200.", "search for low forms with the learned potential PET-MAD and D3(BJ) (192 atoms): 3,221 s on 16 vCPUs (AMD EPYC).", "r²SCAN+rVV10 relaxation of a molecule in the DFT code, with the learned potential OrbMol-v2 choosing the steps, 2 runs (14 atoms): 19 to 33 s each on 16 vCPUs (AMD EPYC).", "a run of the DFT code that needed more memory, 2 runs (14 atoms): 55 to 87 s each on 8 vCPUs (AMD EPYC).", "ωB97M-V single point of a molecule in the DFT code, with a search for lower electronic states, 2 runs (14 atoms): 18 to 19 s each on one H200."]}